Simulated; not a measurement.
{"formula": "MgPd2PtO6", "space_group": "Cmmm", "property": "point defect", "of": {"defect": "Pt vacancy"}, "method": {"name": "r²SCAN supercell at one k-point, searched from several starting structures in PBEsol, corrected for its size, and set against HSE06's band edges", "program": "VASP 6.6.1, with our DFT code for the band edges and the permittivity, and pydefect 0.10.1 for the correction", "known_error": "This sort of defect wasn't checked systematically, but donors' levels deeper than 0.1 eV were 0.4 eV from measured ones on average, and anion vacancies' 0.6 eV; formation energies were 0.5 eV off for Schottky and Frenkel pairs, nearly all in halides, and a like calculation of neutral oxygen vacancies was 0.8 eV off; those tests had no host whose gap r²SCAN closes."}, "notes": ["Charges from +2 to −2 were calculated, in a supercell of 80 atoms whose images lie 9.5 Å apart. There, at one mean-value k-point, away from Γ, VASP relaxed 21 defect structures with PBEsol, and then, with r²SCAN, the best at each charge that the defect held. A relaxation stops, often at its first step in the second functional, once it is predicted to gain under 4 meV more in the first or 8 meV in the second, and that gain is counted. One that runs out of steps may have up to 50 meV left. The size correction (after Kumagai and Oba) uses a static permittivity of 18 to 28 by axis, from our DFT code's perturbation theory with r²SCAN. That functional gives this crystal a direct gap of only 0.07 eV, so the permittivity is a rough one, from a coarse k-mesh that avoids the points of high symmetry."], "caution": "Some of these results are doubtful; see the notes after them.", "values": {"host_band_gap_eV": 0.49, "stable_charges": [0, -1, -2], "transition_levels": [{"charges": "0/-1", "above_valence_band_eV": 0.01, "below_conduction_band_eV": 0.48, "kind": "shallow acceptor"}, {"charges": "-1/-2", "above_valence_band_eV": 0.04, "below_conduction_band_eV": 0.44, "kind": "shallow acceptor"}], "formation_energy_with_fermi_level_at_valence_band_top_eV": {"0": 2.26, "-1": 2.27, "-2": 2.32}, "formation_energy_with_fermi_level_in_mid_gap_eV": 1.83, "growth_for_these_energies": {"chemical_potentials_from_elements_at_0_K_eV": {"Pt": -1.12}, "in_equilibrium_with": ["the phases into which the crystal would decompose, in its place", "solid MgPd₃O₆ (structure by analogy)", "solid MgPdPt₂O₆ from OQMD", "solid PdO from the Materials Project", "solid Mg₆PdO₈ (structure by analogy)"]}}, "structure": {"cell": {"a": 7.094, "b": 9.887, "c": 3.153}, "sites": [["Mg", "2a", 0, 0, 0], ["Pd", "4f", 0.25, 0.25, 0.5], ["Pt", "2b", 0.5, 0, 0], ["O", "4j", 0, 0.149, 0.5], ["O", "8p", 0.2101, 0.3737, 0]], "relaxed_in": "r²SCAN", "starting_structure": "a calculated one from the Open Quantum Materials Database"}, "ground_state": {"method": "r²SCAN", "program": "our DFT code", "energy_above_hull_meV_per_atom": 39, "magnetic_order": "none"}, "notes_on_the_results": {"notes": ["Aligned by the mean electrostatic potential, HSE06's valence-band top lies 0.32 eV below r²SCAN's, and its conduction-band bottom 0.16 eV above r²SCAN's, whose gap is 0.01 eV with the supercell's settings. Since its bands meet or nearly do, r²SCAN's edges needn't be the same states as HSE06's, so whatever rests on them is rough. Spin–orbit coupling is left out, and may narrow that gap by up to a few tenths of an eV. Unless it is said below, a deep level stays put while those edges move, so its depth changes by that edge's shift.", "The level (0/−1) is shallow: no deeper state of its hole was found by a search that began in PBEsol, and a hydrogen-like model with a calculated band mass of 0.37 free-electron masses binds it by roughly 0.011 eV. The level (−1/−2) is shallow: no deeper state of its hole was found by a search that began in PBEsol, and a hydrogen-like model with a calculated band mass of 0.37 free-electron masses binds it by roughly 0.045 eV.", "At a charge of −2, its 4 nearest O (at first 1.94 Å away) move about 0.05 Å inwards.", "By these energies the crystal can't form from O₂ at 1000 K and 1 bar (−1.10 eV for O), so, of the growths that its competing phases allow, the one that needs the least of that gas is taken, whether or not it is the best. These energies put the crystal 39 meV per atom above its competing phases of other formulas, so it is taken as level with them, which narrows the chemical potentials' range or fixes them.", "At a charge of 0 or above, the vacancy's holes can bond the anions around it in many ways. So further starting structures brought those anions together, or moved one towards the empty site. The most promising new structures, if any, were also relaxed in r²SCAN, and count where it finds them clearly lower. A still lower one isn't ruled out. This method can miss carriers that trap themselves on low-spin Co in its oxides, so it may miss one on Pd and Pt here, and a shallow level may in truth be deep.", "With the Fermi level at the valence-band top, the formation energy is 4.20 eV at a charge of +2 and 3.61 eV at +1. By these runs those charges are never stable, and in a larger cell the defect may not keep them.", "With so narrow a gap in r²SCAN the bands are far from parabolic, so the band mass is rough, and so is a shallow level's depth.", "The remaining notes are on the crystal's structure and ground state.", "In r²SCAN, a gap as narrow as this crystal's is often half the real one, or less.", "Spin–orbit coupling takes the ground state's density of states at the Fermi level from 0.00 to 0.06 per eV per atom."]}, "run_times": {"this_property": ["Our DFT code, r²SCAN single point, 2 runs (10 atoms): 8 s (105 k-points) and 12 s (360 k-points) on 4 vCPUs (AMD EPYC).", "Our DFT code, HSE06 single point with band energies, 2 runs (10 atoms, 150 k-points, bands at 4 k-points): 76 to 77 s each on 16 vCPUs (AMD EPYC).", "Our DFT code, HSE06 single point (10 atoms, 150 k-points): 38 s on 16 vCPUs (AMD EPYC).", "Our DFT code, r²SCAN single point with band energies (10 atoms, 189 k-points, bands at 4 k-points): 9 s on 4 vCPUs (AMD EPYC).", "Our DFT code, r²SCAN DFPT permittivity and Born charges with their ground state (10 atoms, 105 k-points): 1.7 min on 16 vCPUs (AMD EPYC).", "Our DFT code, r²SCAN DFPT Γ-point phonons with their ground state (10 atoms, 105 k-points): 9.4 min on 16 vCPUs (AMD EPYC).", "pydefect, finite-size charge corrections, 28 runs: 2 to 4 s each on 4 vCPUs, summing to 64 s.", "Its runs, timed or not, include those on the perfect crystal, and any on an element, but not those behind its hull of competing phases."]}}